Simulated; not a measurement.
{"formula": "TlMnSbCl6", "space_group": "P312", "property": "relaxed structure and formation energy", "method": {"name": "r²SCAN+U+rVV10 (U = 1.7 eV on Mn)", "program": "our DFT code", "known_error": "On oxides and halides with a U in our tests, it missed measured formation enthalpies by 0.03 eV per atom and volumes by 2% on average. Its competing phases and elements may have used any of our builds. Put on one zero, their energies agreed within 0.13 meV per atom in nine of ten, but about one magnetic run in fifty ended in another state."}, "notes": ["A learned potential took the relaxation's first steps, and DFT finished it. No distortion of lower symmetry was looked for, except any that an order of spins or orbitals brings, so the crystal may be unstable against one.", "The values with spin–orbit coupling rest on a further run, with no atom moved and the spins started along c. All the others leave it out. In our tests on six compounds, our DFT code and VASP differed by 0.01 eV per atom on average in the coupling's effect on the formation energy.", "The hull is built from a list of measured and predicted phases of these elements, in the same method. Most of those were relaxed by a learned potential and then loosely by DFT, which in a few left the potential's cell as it was.", "The energies of the metals with a U, and of O₂, F₂ and Cl₂, each have a shift that is fitted to measured formation enthalpies.", "The formation energy is relative to hcp Tl, Mn's fitted energy, rhombohedral Sb and Cl₂'s fitted energy.", "Our list of phases has no other structure of this formula, so none was compared.", "Its gap is called direct or indirect in the zone of the magnetic cell, which is twice as large as the crystal's primitive cell and folds its bands.", "In our tests on five chlorides and bromides, the gap in r²SCAN with a U was up to 1.5 eV too narrow.", "With spin–orbit coupling a gap in r²SCAN+U+rVV10 is usually too narrow, so it needn't be nearer the real one than the gap without.", "r²SCAN+U+rVV10 can choose the wrong magnetic order, or give one to a crystal that really has none."], "values": {"formation_energy_eV_per_atom": -1.222, "energy_above_hull_meV_per_atom": 52, "band_gap_eV": 3.29, "gap_is_direct": false, "least_direct_gap_eV": 3.42, "density_g_per_cm3": 3.69, "volume_Å3_per_atom": 29.69, "magnetic_order": "antiferromagnetic", "kind_of_order_is_decided_in_this_method": true, "net_moment_μB_per_formula_unit": 0.0, "formation_energy_with_spin_orbit_eV_per_atom": -1.196, "band_gap_with_spin_orbit_eV": 3.04, "dimensions_of_bonding": 3, "is_polar": false, "nearest_neighbours_Å": {"Mn–Cl": 2.55, "Sb–Cl": 2.66, "Tl–Cl": 3.15}, "neighbours": {"Tl": "6 Cl at 3.15 Å [TlCl₆ octahedron]", "Mn": "6 Cl at 2.55 Å [MnCl₆ octahedron, angles 85 to 98°]", "Sb": "6 Cl at 2.66 Å [SbCl₆ octahedron, angles 80 to 97°]", "Cl": "1 Mn at 2.55 Å, 1 Sb at 2.66 Å (Mn–Cl–Sb 97°) and 1 Tl at 3.15 Å"}, "shortest_distances_of_other_pairs_Å": {"Mn–Sb": 3.91}, "lowest_mixture_of_other_formulas": [{"formula": "TlMnCl3", "space_group": "Pnma", "share_of_atoms": 0.556, "formation_energy_eV_per_atom": -1.48, "structure_is_from": "the Materials Project"}, {"formula": "SbCl3", "space_group": "Pnma", "share_of_atoms": 0.444, "formation_energy_eV_per_atom": -1.015, "structure_is_from": "the Materials Project"}], "energy_above_that_mixture_meV_per_atom": 52}, "structure": {"cell": {"a": 6.774, "c": 6.724}, "sites": [["Tl", "1a", 0, 0, 0], ["Mn", "1d", "1/3", "2/3", 0.5], ["Sb", "1f", "2/3", "1/3", 0.5], ["Cl", "6l", 0.0131, 0.3805, 0.7218]], "relaxed_in": "r²SCAN+U+rVV10 (U = 1.7 eV on Mn)", "before_relaxation": {"source": "a calculated one from the Alexandria database", "space_group": "P312", "cell": {"a": 6.839, "c": 7.041}, "sites": [["Tl", "1a", 0, 0, 0], ["Mn", "1d", "1/3", "2/3", 0.5], ["Sb", "1f", "2/3", "1/3", 0.5], ["Cl", "6l", 0.0146, 0.3798, 0.71]]}}, "notes_on_the_results": {"notes": ["The lowest orders that were compared lie within 1 meV per magnetic atom of each other, so in this method the crystal would order only below about 10 K, if at all, unless other pairs of spins couple more strongly.", "Through its 6 Cl, Tl shares corners with 6 Mn and 6 Sb. Through its 6 Cl, Mn shares edges with 3 Sb, and corners with 6 Tl. Through its 6 Cl, Sb shares edges with 3 Mn, and corners with 6 Tl.", "Occupations of the d shells' natural orbitals, out of 1 for each spin, with U = 1.7 eV on Mn: Mn, majority 1.00 × 3, 0.99 × 2 and minority 0.09 × 2, 0.03 × 2, 0.02."]}, "run_times": {"relaxation_and_ground_state": ["The learned potential PET-OMat, first guess at the structure, which DFT may not use (9 atoms): 8 s on 4 vCPUs (Intel Xeon).", "Our DFT code, r²SCAN+U+rVV10 single point, 6 runs (spin-polarised): from 12 s (9 atoms, 4×4×4 k-mesh) to 19 s (18 atoms, 12 k-points, light settings) on 4 vCPUs, summing to 93 s.", "Our DFT code, r²SCAN+U+rVV10 relaxation, 4 runs (spin-polarised): from 9 s (9 atoms, 4×4×4 k-mesh, 7 steps) to 17 s (18 atoms, 96 k-points, 2 steps) on 16 vCPUs, summing to 49 s.", "Our DFT code, r²SCAN+U+rVV10 single point with band energies, 4 runs (18 atoms, spin-polarised): from 9 s (12 k-points, bands at 12 k-points) to 89 s (96 k-points, bands at 41 k-points) on 16 vCPUs, summing to 2.9 min.", "Our DFT code, r²SCAN+U+rVV10+SOC single point with band energies, 2 runs (18 atoms, 12 k-points): 16 s (with a search for the band edges over many further k-points) and 29 s (bands at 12 k-points) on 16 vCPUs.", "Together these used 78 vCPU-minutes."]}}